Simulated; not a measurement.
{"formula": "La2Pd6B", "space_group": "R-3m", "property": "Bader charges", "method": {"name": "r²SCAN, with Bader's analysis of the density", "program": "our DFT code", "known_error": "In our tests on over 100 crystals, our DFT code's and VASP's mean charges of an element differed by 0.01 e in the median, and by about 0.3 e at most, in perchlorates, where our DFT code's match a calculation with all the electrons."}, "notes": ["A Bader charge is not an oxidation state: in a salt it's usually smaller, and in an alloy it also counts how the atoms share the space.", "Our own script averages the atoms' charges, and gives any maximum of the density on a bond between two like atoms of a non-metal or metalloid to those atoms.", "Electrons between the atoms, as in an electride, count as an atom's unless the density has a maximum there."], "structure": {"cell": {"a": 5.9, "c": 15.653}, "sites": [["La", "6c", 0, 0, 0.254], ["Pd", "18h", 0.1655, 0.8345, 0.5783], ["B", "3a", 0, 0, 0]], "relaxed_in": "r²SCAN", "starting_structure": "a calculated one from the Alexandria database"}, "values": {"mean_charges_e": {"La": 1.56, "Pd": -0.52, "B": 0.02}, "mean_basin_volumes_Å3": {"La": 18.7, "Pd": 18.7, "B": 7.8}}, "ground_state": {"method": "r²SCAN", "program": "our DFT code", "energy_above_hull_meV_per_atom": 10, "magnetic_order": "none"}, "run_times": {"this_property": ["Our DFT code, r²SCAN single point with Bader charges (9 atoms, 9×9×9 k-mesh): 27 s on 4 vCPUs (AMD EPYC)."]}}